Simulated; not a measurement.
{"formula": "Ta4Cr3", "space_group": "P6/mmm", "property": "electric field gradients and quadrupole couplings", "method": {"name": "r²SCAN", "program": "dft", "known_error": "In our tests on 74 crystals, none a known magnet or with a U, 83 quadrupole couplings lay typically 10% from the measured ones, but small ones can be far off, and in four salts with nearly degenerate d orbitals Fe's Mössbauer splittings were mostly 1.6 to 3 times too large."}, "notes": ["The gradients are for atoms at rest. Vzz is the tensor's principal value of largest size. A coupling is the size of eQVzz/h, for the isotope's tabulated quadrupole moment Q (Stone, IAEA, INDC(NDS)-0833, 2021). A site's number counts its element's sites in the structure's order.", "Spin–orbit coupling is left out, which can move the gradients at and beside Ta. In our tests it moved some heavy elements' by next to nothing, and Bi's in Bi₂Se₃ by over half.", "The gradients are those of the magnetic state, whose order, uneven filling of the orbitals or slight distortion can give a site a gradient or an asymmetry that the structure's symmetry forbids. Where it makes a site's atoms differ, the largest is given. An NQR line leaves out the hyperfine field of that order, which would split it.", "The remaining notes are on the crystal's structure and ground state.", "r²SCAN puts the magnetic metals Cr, Fe and Co too low in energy beside many of their compounds, so one that has been made can seem unstable, most of all where that element is among its competing phases.", "r²SCAN can give a metal moments that are too large, or that the real one lacks, and can choose the wrong order."], "caution": "Some of these results are doubtful; see the notes after them.", "values": {"sites": {"Ta1": {"Vzz_1e21_V_per_m2": -7.11, "asymmetry": 0.14, "isotope": "181Ta", "quadrupole_coupling_size_MHz": 545, "highest_NQR_line_MHz": 117}, "Ta2": {"Vzz_1e21_V_per_m2": 22.7, "asymmetry": 0.08, "isotope": "181Ta", "quadrupole_coupling_size_MHz": 1739, "highest_NQR_line_MHz": 372}, "Cr": {"Vzz_1e21_V_per_m2": -2.21, "asymmetry": 0.57, "Vzz_axis": "at right angles to c", "isotope": "53Cr", "quadrupole_coupling_size_MHz": 8.01, "highest_NQR_line_MHz": 4.21}}}, "structure": {"cell": {"a": 4.893, "c": 5.215}, "sites": [["Ta", "2c", "1/3", "2/3", 0], ["Ta", "2e", 0, 0, 0.2477], ["Cr", "3g", 0.5, 0, 0.5]], "relaxed_in": "r²SCAN", "starting_structure": "a calculated one from the Alexandria database"}, "ground_state": {"method": "r²SCAN", "program": "dft", "energy_above_hull_meV_per_atom": 71, "magnetic_order": "ferrimagnetic", "kind_of_order_is_decided_in_this_method": false}, "notes_on_the_results": {"notes": ["By Löwdin's projections, Cr's d orbitals hold 5.20 electrons, and dxy + dx²−y² − (dxz + dyz)/2 − dz² is −0.01, with z along the axis of Vzz. These counts move charge from anions to cations, so they compare only between sites with like neighbours, and to about 0.03 electron. A positive imbalance makes Vzz more positive, but uneven p orbitals, which aren't counted, often outweigh it.", "At Ta1 and Ta2, a coarser mesh of k-points may change the gradient by up to a quarter, or by 0.04 × 10²¹ V/m² where it is small."]}, "run_times": {"this_property": ["r²SCAN single point with electric field gradients, 2 runs (7 atoms, spin-polarised): 69 s (1,800 k-points) and 2.1 min (3,744 k-points) on 16 vCPUs (AMD EPYC).", "r²SCAN single point (7 atoms, 10×10×10 k-mesh, spin-polarised): 54 s on 16 vCPUs (AMD EPYC).", "Together these used 67 vCPU-minutes."]}}